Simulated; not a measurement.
{"film": "amorphous Ga–Zn oxide (Ga:Zn = 1:1)", "defect": "one H in an oxygen vacancy", "series": "Single H atoms in oxygen vacancies in amorphous Ga–Zn oxide (Ga:Zn = 1:1), from site to site", "method": "Plane-wave PAW DFT in our DFT code, at the one k-point (¼, ¼, ¼) and at the film's own fixed lattice. r²SCAN found the structures, with the middle of a smooth cutoff at 330 eV in the searches and then at 540 eV. HSE06, DD-PBE0 and HISS are single points at those structures, at 510 eV. DD-PBE0 has 1/ε∞ = 0.306 of exact exchange, by the film's calculated ε∞, and HISS is a double range-separated hybrid. An even number of electrons was relaxed without spin, and then tested for a lower magnetic state in r²SCAN, but in the hybrids only at saddles with a narrow gap. \"HSE06, relaxed\" is no single point, but has each structure converged again in HSE06. At each charge DFT relaxed starting structures about the site, and for a full shell that stayed there a learned potential proposed more. The lowest form at the site was taken, which needn't be the lowest in the cell. Where hops were searched, it then settled, step by step, into any lower minimum that it reaches with its electrons kept, either over less than 0.2 eV or, if that minimum is no hop away, by a way no higher than its lowest hop. Values are for the settled form unless they say otherwise. Only forms with the H on metal were searched, and a hydroxyl beside trapped electrons may lie lower. Further electrons count as the defect's if a metal within 4.2 Å of the H has a good share of them, so their trap may be a new bond beside it. Some starts at −1 moved metals or an O by 1 to 3 Å to make room for one, and how fast such a form arises is unknown. The learned potential followed up only the first round of those starts, and only where that gave a new or lower form. A formation energy has the Fermi level at the conduction edge, counts O from ½O₂ and H from ½H₂ at rest, and has Kumagai and Oba's correction for a charge's images. A level (q/q′) is the Fermi level at which those charges tie. Levels are counted from the same method's conduction edge in the perfect cell, with its atoms at rest, so a negative one is in the gap and a positive one in the band. That edge is at Γ, from a 2×2×2 mesh. Electrons that spread over more than a quarter of the atoms are the band's, and give no value. Atoms' shares and charges, lengths and harmonic wavenumbers are r²SCAN's. A free energy adds the ideal gas and three modes for each atom that comes or goes, and no other change in the film's vibrations or edges. To see whether the glass itself had relaxed, each full shell's form was undone, with any missing O put back in the best of up to 25 holes. A form one hop away wasn't, and may include such a gain. It's the end of one of the lowest few hops, and others may end lower. In, Ga and Zn count as bonded to O within 2.65, 2.35 and 2.5 Å, and to H within 2.45, 2.2 and 2.25. A bond to O is broken or made if it passes that by 0.15 Å on both sides. Coordinates are in Å from the O, the vacant site, the H or the middle of two H.", "film's_making": "The film is modelled by 8 cubic, periodic and stoichiometric cells of 162 atoms, with no surface and no hydrogen of their own. A learned potential cooled each from a melt, at 10 K/ps from 1,900 to 700 K, at no pressure. r²SCAN relaxed the cells to zero pressure, though a cube keeps a shear stress of about 1 GPa, and aged them: it put a vacancy (neutral, and +2) or a proton at each O, or a hydride beside each metal atom, relaxed, undid that and relaxed again, and kept any form that was over 0.04 eV lower with no O–O or metal–metal bond. A wider search can still find lower ones. A sputtered or ALD film isn't made so, and its structure may differ.", "known_errors": "At 34 sites r²SCAN's search was repeated with twice the effort and another seed. Of their 60 forms, 49 kept their energy within 0.05 eV. Seven came out lower, by up to 0.4 eV (about 30% of r²SCAN's gap), and four higher, by up to 0.75. Forms in five compositions were relaxed again in cells eight times as large, in r²SCAN at the lower cutoff and with no new search. Some bare vacancies then gave their electrons to the band, and fell by 0.4 to 1.5 eV (30% of r²SCAN's gap or more), so the small cell can hold forms that a film wouldn't. They were all three neutral ones whose filled level lay within 0.3 eV of the conduction edge, three of 13 from there to 0.7, and seven of nine at +1 within 0.6, but none of 13 deeper forms. With electrons kept at the defect, 39 levels moved by 0.05 eV (root mean square; 4% of that gap), and 81 formation energies by 0.06, but 20 others, in which more than five atoms move over 0.5 Å, by 0.18 (15%). At the same structures, 16 r²SCAN levels differed in VASP by 0.04 eV, and 40 formation energies by 0.07 (root mean squares; 3 and 5% of the gap). From each method's conduction edge, 29 levels lay on average 0.57 eV higher in r²SCAN than in the RPA with G₀W₀'s edge, and 0.40 higher in HSE06 (19 and 14% of G₀W₀'s gap). DD-PBE0's and HISS's differed from the RPA's by 2 and 5% of it (root mean squares), though their gaps are 17% wider. Those tests were made before starts that rearrange the film were added at −1. With about twice the starts, that form's energy then stayed within 0.05 eV at 11 of 16 sites, fell at two, by up to 0.7 eV (about half of r²SCAN's gap), and rose at three, by up to 0.5. In cells eight times as large, 20 forms with two electrons trapped beside one H were relaxed again too. Five of the nine whose filled level lay over r²SCAN's conduction edge or within 0.3 eV of it gave them to the band, but none of 11 deeper ones. With their electrons kept, their levels moved by 0.05 eV (root mean square; 3% of r²SCAN's gap). ", "lab_check": "We found no measured thermodynamic level or formation energy of this defect in an amorphous film, so those and their trends with composition are unchecked. In crystalline ZnO, r²SCAN makes H on an O site a shallow donor, as is observed. Five of hydrogen's harmonic wavenumbers in crystalline ZnO and In₂O₃ were 5.3% from measured ones in r²SCAN (root mean square, with the stretches' anharmonicity taken out), which just misses our bar of 5%. This defect's two were 8% low and 5% high. HSE06's gap of amorphous InGaZnO₄ is 21% under measured ones, and DD-PBE0's and HISS's are 8 to 9% over.", "cell": {"atoms": "Ga36 Zn36 O90", "side_Å": 12.66, "film's_density_g/cm³": 5.17}, "site": "cell 6, site 89 (Ga2Zn), an O that was chosen at random, apart from its cell's others", "that_O_in_the_perfect_film": {"its_metals_(and_how_many_O_each_has)": "Ga at 1.83 Å (4 O), Ga at 1.88 Å (4 O), Zn at 1.99 Å (4 O)", "Bader_charge_e": -1.32, "electron's_potential_energy_over_the_mean_at_O_eV": -0.41, "atoms_within_3.5_Å_xyz": "O 0.00 0.00 0.00; Ga 0.05 0.97 1.56; Ga 0.47 -1.82 0.02; Zn -0.07 0.88 -1.78; Zn -2.50 -1.53 0.11; O 2.92 -0.43 0.05; O -1.05 -2.77 0.11; O 1.73 1.83 1.70; O 1.44 -2.26 -1.48; O 1.87 0.68 -2.34; O 0.02 -0.10 3.12; O -1.18 2.25 1.82; O 1.38 -2.27 1.65; O -2.45 -0.57 1.89; Ga 2.64 -0.89 -1.72; O -1.63 2.09 -1.99; O -2.78 -0.67 -1.72; O -0.42 -0.18 -3.34; Ga 3.12 1.35 0.55"}, "cell's_gap_eV": {"r²SCAN": 1.76, "HSE06": 2.97, "DD-PBE0": 4.23, "HISS": 3.91, "HSE06, relaxed": 2.98}, "calculated_static_permittivity_in_the_correction": 10.8, "charges": [{"charge": "+1", "starting_structures": "29", "hydrogen_is": "H on metal", "hydrogen": [{"nearest_O_Å": 2.851, "its_metals": "Ga at 1.62 Å (3 O), Zn at 1.94 Å (3 O)", "Bader_charge_e": -0.43}], "from_the_chosen_site_Å": 0.44, "film's_change": {"furthest_move": "Ga by 0.96 Å", "move_over_0.5_Å": "1 Ga and 1 O", "bonds_broken": "1 Zn–O", "bonds_made": "1 Ga–O and 1 Zn–O"}, "atoms_within_3.5_Å_xyz": "H 0.00 0.00 0.00; Ga 0.08 0.59 1.50; Zn -0.03 0.57 -1.85; O 1.77 1.45 1.70; O -1.13 1.89 1.84; O 1.88 0.25 -2.19; O 2.90 -0.85 0.14; O -1.60 1.69 -1.98; O 0.11 -0.53 3.03; Zn -2.53 -1.84 0.13; O -2.42 -0.93 1.92; O -1.11 -3.06 0.19; Ga 0.65 -3.22 0.00; Ga 3.17 0.94 0.58; Ga 2.62 -1.35 -1.61; O -2.71 -1.06 -1.70; O -0.36 -0.60 -3.31", "H's_wavenumbers_cm⁻¹": [1661, 679, 667], "formation_energy_eV": {"r²SCAN": 4.05, "HSE06": 4.25, "DD-PBE0": 4.81, "HISS": 4.81, "HSE06, relaxed": 4.26}, "of_which_the_images'_correction_in_r²SCAN_eV": 0.14, "to_add_for_a_free_energy_eV": {"for its O, against 0.2 bar of O₂": {"100 °C": -0.4}, "for its H, against 0.05 bar of H₂": {"100 °C": 0.3}, "note": "Those two gases can't be in equilibrium together. In H₂, water sets a far lower potential for O, which wasn't calculated."}}, {"charge": "0", "starting_structures": "7, of which 2 gave electrons to the conduction band", "hydrogen_is": "H on metal", "hydrogen": [{"nearest_O_Å": 2.817, "its_metals": "Ga at 1.64 Å (3 O), Zn at 1.96 Å (3 O)", "Bader_charge_e": -0.44}], "trapped_electrons": {"of_the_highest_filled_level": "Ga with 3 O has 28% (and gains 0.55 e), Zn with 3 O has 12% (and gains 0.19 e)", "closest_of_those_metals": "Ga–Zn at 2.92 Å, against 3.34 in the perfect film"}, "from_the_chosen_site_Å": 0.36, "film's_change": {"furthest_move": "Ga by 2.22 Å", "move_over_0.5_Å": "1 Ga, 1 Zn and 1 O", "bonds_broken": "1 Ga–O and 2 Zn–O", "bonds_made": "1 Ga–O"}, "trapped_electrons'_Kohn–Sham_level_eV": {"r²SCAN": -1.12, "HSE06": -1.9, "DD-PBE0": -3.05, "HISS": -2.58, "HSE06, relaxed": -1.77}, "formation_energy_eV": {"r²SCAN": 4.9, "HSE06": 4.92, "DD-PBE0": 5.05, "HISS": 5.37, "HSE06, relaxed": 4.91}}, {"charge": "−1", "starting_structures": "64, of which 15 gave electrons to the conduction band, 4 trapped their charge elsewhere in the film and 3 went to another place or bonding", "hydrogen_is": "H on metal", "hydrogen": [{"nearest_O_Å": 2.806, "its_metals": "Ga at 1.59 Å (3 O), Zn at 2.18 Å (3 O)", "Bader_charge_e": -0.43}], "trapped_electrons": {"of_the_highest_filled_level": "Ga with 3 O has 22% (and gains 0.89 e), Zn with 3 O has 15% (and gains 0.34 e)", "closest_of_those_metals": "Ga–Zn at 2.47 Å, against 3.34 in the perfect film"}, "from_the_chosen_site_Å": 0.36, "film's_change": {"furthest_move": "Ga by 2.06 Å", "move_over_0.5_Å": "1 Ga and 1 Zn", "bonds_broken": "1 Ga–O and 2 Zn–O"}, "atoms_within_3.5_Å_xyz": "H 0.00 0.00 0.00; Ga 0.46 -1.52 0.12; Zn 0.06 1.50 -1.58; O -0.99 -2.62 0.16; O 1.56 -2.01 -1.29; O 2.85 -0.02 0.20; Zn -2.49 -1.43 0.12; Ga 0.34 2.92 0.43; O 1.36 -1.97 1.79; O -0.31 0.22 -3.01; O -2.42 -0.46 1.84; Ga 2.68 -0.57 -1.58; Zn -1.56 1.17 2.54; O 2.01 0.99 -2.30; O -2.78 -0.40 -1.59; O -0.17 0.16 3.43", "H's_wavenumbers_cm⁻¹": [1740, 692, 624], "trapped_electrons'_Kohn–Sham_level_eV": {"r²SCAN": -0.94, "HSE06": -1.74, "DD-PBE0": -2.87, "HISS": -2.37, "HSE06, relaxed": -1.79}, "formation_energy_eV": {"r²SCAN": 4.25, "HSE06": 3.92, "DD-PBE0": 3.52, "HISS": 3.99, "HSE06, relaxed": 3.89}, "of_which_the_images'_correction_in_r²SCAN_eV": 0.13, "to_add_for_a_free_energy_eV": {"for its O, against 0.2 bar of O₂": {"100 °C": -0.4}, "for its H, against 0.05 bar of H₂": {"100 °C": 0.3}, "note": "Those two gases can't be in equilibrium together. In H₂, water sets a far lower potential for O, which wasn't calculated."}}], "level_(+1/−1)_from_the_conduction_edge_eV": {"r²SCAN": 0.1, "HSE06": -0.16, "DD-PBE0": -0.64, "HISS": -0.41, "HSE06, relaxed": -0.18}, "stable_charge_at_the_conduction_edge,_before_any_hop": {"r²SCAN": "+1", "HSE06": "−1", "DD-PBE0": "−1", "HISS": "−1", "HSE06, relaxed": "−1"}, "those_methods_agree_on_it": false, "formation_energy_of_this_site's_vacancy_with_no_H,_before_any_settling_elsewhere,_by_charge_eV": {"+2": {"r²SCAN": 5.19, "HSE06": 5.63, "DD-PBE0": 6.73, "HISS": 6.6, "HSE06, relaxed": 5.64}, "0": {"r²SCAN": 4.34, "HSE06": 4.23, "DD-PBE0": 4.33, "HISS": 4.65, "HSE06, relaxed": 4.22}}, "energy_of_filling_it_from_H₂,_for_each_H,_with_electrons_at_the_conduction_edge_eV": {"from charge 0 to +1": {"r²SCAN": -0.29, "HSE06": 0.02, "DD-PBE0": 0.47, "HISS": 0.17, "HSE06, relaxed": 0.04}, "from charge +2 to +1": {"r²SCAN": -1.14, "HSE06": -1.39, "DD-PBE0": -1.92, "HISS": -1.79, "HSE06, relaxed": -1.39}}, "repeats": [{"method": "Exact exchange with RPA correlation in our DFT code, on r²SCAN's orbitals, with a screening cutoff of 200 eV and at the same k-point and structures. The program warns of so coarse a mesh, but in one InGaZnO₄ cell a 2×2×2 one moved a level and two barriers by under 0.01 eV (about 1% of a barrier). The gap and the edge are G₀W₀'s, on r²SCAN, with a 2×2×2 mesh and a screening cutoff of 100 eV, and the images' correction is r²SCAN's.", "cell's_gap_eV": 3.57, "level_(+1/−1)_from_the_conduction_edge_eV": -0.6}], "note_on_the_runs": "A run of rough relaxations has up to four, with the time of all and the steps of the longest.", "run_times": ["rough r²SCAN relaxations of a search, in our DFT code, 36 runs (162 atoms): 56 to 2,846 s each on 4 vCPUs (AMD EPYC, Intel Xeon).", "relaxations with a learned potential, and not DFT, 2 runs (162 atoms): 6 s each on one shared H100.", "r²SCAN relaxation and single point, in our DFT code, 4 runs (162 atoms): 126 to 885 s each on 8 vCPUs (AMD EPYC, Intel Xeon).", "single points in HSE06, DD-PBE0, HISS, with the search for lower states, in our DFT code, 4 runs (162 atoms): 40 to 151 s each on one H100.", "HSE06 relaxation and single point, in our DFT code, 4 runs (162 atoms): 20 to 65 s each on one H100.", "r²SCAN force constants by finite differences, in our DFT code, 3 runs (162 atoms): 194 to 352 s each on 8 vCPUs (AMD EPYC, Intel Xeon).", "the molecule O₂ in each method, in our DFT code (2 atoms): 79 s on one H200.", "the molecule H₂ in each method, in our DFT code (2 atoms): 50 s on one H200.", "single point with r²SCAN, then GW, in our DFT code (162 atoms): 37 s on one H100.", "single point with r²SCAN, then the RPA, in our DFT code, 2 runs (162 atoms): 82 to 90 s each on one H100.", "single points in r²SCAN, HSE06, DD-PBE0, HISS, with the search for lower states, in our DFT code (162 atoms): 131 s on one H100.", "single points in HSE06, with the search for lower states, in our DFT code (162 atoms): 38 s on one H100."]}